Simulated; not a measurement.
{"formula": "Na2AgAuTe2", "space_group": "P-6m2", "property": "band gap", "method": {"name": "HSE06, without phonons or spin–orbit coupling, but for the values that name the coupling", "program": "dft", "known_error": "In our tests HSE06 closed several narrow gaps, of up to 0.3 eV, and an optical one of 0.75 eV. A zero can also be false where the real crystal has a lower symmetry."}, "notes": ["The calculation keeps the crystal's symmetry, so it could miss a gap that needs orbitals or charges to order, or atoms to pair.", "The remaining notes are on the crystal's structure and ground state.", "r²SCAN+rVV10 puts Cu's and Ag's filled d levels too high, so such a compound's gap is typically 0.6 to 1.1 eV too narrow, and can close."], "values": {"band_gap_eV": 0.0, "band_gap_with_spin_orbit_eV": 0.0}, "structure": {"cell": {"a": 4.689, "c": 8.091}, "sites": [["Na", "2g", 0, 0, 0.2496], ["Ag", "1c", "1/3", "2/3", 0], ["Au", "1f", "2/3", "1/3", 0.5], ["Te", "1d", "1/3", "2/3", 0.5], ["Te", "1e", "2/3", "1/3", 0]], "relaxed_in": "r²SCAN+rVV10", "starting_structure": "a calculated one from the Open Quantum Materials Database"}, "ground_state": {"method": "r²SCAN+rVV10", "program": "dft", "energy_above_hull_meV_per_atom": 34, "band_gap_eV": 0.0, "band_gap_with_spin_orbit_eV": 0.0, "magnetic_order": "none"}, "notes_on_the_results": {"notes": ["The bands touch, cross or nearly do, so any gap is under 0.05 eV.", "The band edges aren't followed once the gap has closed, so how far the bands overlap or have crossed is unknown.", "When HSE06 is made self-consistent with spin–orbit coupling, any gap is still under 0.05 eV."]}, "run_times": {"this_property": ["HSE06 single point with band energies (6 atoms, 144 k-points, bands at 2 k-points): 42 s on 16 vCPUs (Intel Xeon).", "HSE06 single point (6 atoms, 144 k-points): 25 s on 16 vCPUs (Intel Xeon).", "HSE06+SOC single point with band energies (6 atoms, 144 k-points, bands at 1 k-point): 3.9 min on 16 vCPUs (Intel Xeon).", "Together these used 80 vCPU-minutes."]}}